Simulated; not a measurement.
{"formula": "BaMg2(PO4)2", "space_group": "R-3", "property": "band gap under pressure", "method": {"name": "r²SCAN, from cells of slightly less and more volume with the shape and atoms relaxed, at 0 K", "program": "dft", "known_error": "In our tests of r²SCAN on nine mostly stiff crystals without moments, the gap's dE/d ln V was on average 1.0 eV from the measured one and its dE/dP 7 meV per GPa, though a soft crystal's error per GPa can be many times that."}, "notes": ["The remaining notes are on the crystal's structure and ground state.", "The gap in r²SCAN is typically 20 to 30% too narrow, by our tests."], "values": {"gap_slope_with_pressure_meV_per_GPa": 74.3, "gap_slope_with_log_volume_eV": -4.86, "least_direct_gap_slope_with_log_volume_eV": -4.86, "hydrostatic_bulk_modulus_GPa": 65.4}, "structure": {"cell": {"a": 4.85, "c": 23.14}, "sites": [["Ba", "3a", 0, 0, 0], ["Mg", "6c", 0, 0, 0.1704], ["P", "6c", 0, 0, 0.4267], ["O", "6c", 0, 0, 0.3613], ["O", "18f", 0.0117, 0.3087, 0.551]], "relaxed_in": "r²SCAN", "starting_structure": "a calculated one from the Open Quantum Materials Database"}, "ground_state": {"method": "r²SCAN", "program": "dft", "energy_above_hull_meV_per_atom": 0, "band_gap_eV": 6.41, "magnetic_order": "none"}, "notes_on_the_results": {"notes": ["With 2% less and more volume (steps of 0.02 in ln V), and the shape and atoms relaxed, the pressure changes by +1.37 and −1.24 GPa, which is a bulk modulus of 65.4 GPa. Each 1% of volume changes a by 0.13% and c by 0.74%.", "The r²SCAN gap changes by +95 meV when squeezed and by −99 meV when stretched, so dE/d ln V is −4.86 eV and dE/dP is 74.3 meV per GPa.", "The gap stays direct, so the least direct gap has nearly the same slope."]}, "run_times": {"this_property": ["r²SCAN relaxation in a fixed cell, 5 runs (13 atoms, 256 k-points): from 8 s (3 steps) to 13 s (4 steps) on 16 vCPUs (AMD EPYC), summing to 52 s.", "r²SCAN single point with band energies, 3 runs (13 atoms, 64 k-points, bands at 32 k-points): 10 s each on 4 vCPUs (AMD EPYC), summing to 30 s.", "Together these used 16 vCPU-minutes."]}}